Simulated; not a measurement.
{"formula": "CsCl3", "space_group": "R-3m", "property": "refractive index and optical absorption", "method": {"name": "r²SCAN+rVV10 by independent particles, moved to HSE06's gap, without excitons, local fields, phonons or spin–orbit coupling", "program": "dft", "known_error": "In our tests on 54 crystals with direct gaps over 1.2 eV, it missed the refractive index measured below the gap by 3% on average, while Abbe numbers were about a quarter too high, and absorption near the edge was often only half the measured."}, "notes": ["Local fields, which are strong in a molecule or a molecular ion, would lower the index most along its bonds, and can halve the birefringence.", "The onsets share the error of HSE06's gap. In our tests on 150 semiconductors to which it gave 1 to 4 eV, HSE06 missed the measured gap by 0.3 eV on average, and was up to about 1 eV too narrow in ionic ones.", "Coordinates of k are in the reciprocal axes of the conventional cell.", "The remaining notes are on the crystal's structure and ground state.", "DFT overbinds the Cl₃⁻ ion. In our test of the free ion, Cl⁻ and Cl₂ bind by 1.07 eV in CCSD(T), but by 1.50 in r²SCAN and 1.29 in HSE06. So a crystal that holds it can seem more stable than it is, by about that difference for each ion. In our tests on three salts of Br₃⁻ and I₃⁻, which are measured from the solid halogens, r²SCAN and HSE06 differed by under 0.1 eV, against 0.6 to 0.7 for those of F₃⁻.", "The gap of a halide in r²SCAN+rVV10 is typically 25 to 35% too narrow, by our tests."], "values": {"refractive_index_at_long_wavelengths": 1.9, "electronic_permittivity": 3.79, "refractive_index_at_589_nm": 1.97, "refractive_index_at_589_nm_by_polarisation": {"across c": 1.62, "along c": 2.68}, "birefringence_at_long_wavelengths": 0.889, "birefringence_at_589_nm": 1.061, "abbe_number": 16, "onset_of_direct_absorption_at_1_per_μm_eV": 3.96, "onset_above_band_gap_eV": 0.15, "onset_of_direct_absorption_at_10_per_μm_eV": 4.09, "direct_absorption_at_589_nm_per_μm": 0, "efficiency_of_an_ideal_solar_cell_0.5_μm_thick_by_direct_absorption_percent": 0.0}, "structure": {"cell": {"a": 6.096, "c": 11.419}, "sites": [["Cs", "3a", 0, 0, 0], ["Cl", "3b", 0, 0, 0.5], ["Cl", "6c", 0, 0, 0.2986]], "relaxed_in": "r²SCAN+rVV10", "starting_structure": "a calculated one from the Open Quantum Materials Database"}, "ground_state": {"method": "r²SCAN+rVV10", "program": "dft", "energy_above_hull_meV_per_atom": 0, "magnetic_order": "none"}, "notes_on_the_results": {"notes": ["Every transition is moved up by 1.03 eV, which makes the least direct gap 3.95 eV, as in HSE06. The band gap in HSE06 is 3.81 eV, and without phonons nothing is absorbed between the two.", "The transition across r²SCAN+rVV10's least direct gap, at a point near k = (0, 0.32, 0.58), is weak: its Kane energy 2|p|²/m is 0.02 eV, as a mean over polarisations (0.03 across c and 0.00 along c). The first transition at that point whose mean Kane energy is 1 eV or more lies 0.75 eV higher.", "The polarisations' onsets lie close together: their spread, from where one reaches 1 per μm to where all do, is 0.03 eV.", "Up to 11 eV, the mean ε₂, smoothed by 0.1 eV, has peaks of 1.7 at 4.2 eV, 18 at 4.8 eV and 3.5 at 10.7 eV.", "The mean indices, the absorption, its onsets and the efficiency are from n and k averaged over the three principal polarisations, whose permittivities are the eigenvalues of the complex tensor. The electronic permittivity is the mean of those eigenvalues in the static limit, and so needn't be the mean index squared.", "At photon energies where a polarisation has a negative ε₁ and an ε₂ under 0.05, it reflects light and hardly absorbs it, so its k counts as zero in the absorption, the onsets and the efficiency.", "The remaining notes are on the crystal's structure and ground state.", "The crystal's relaxation began in space group P-1 with 4 atoms in the primitive cell, and ended within 0.03 Å of the higher symmetry of space group R-3m."]}, "run_times": {"this_property": ["HSE06 single point with band energies (4 atoms, 80 k-points, bands at 12 k-points): 20 s on 16 vCPUs (Intel Xeon).", "r²SCAN+rVV10 single point with independent-particle optics, 2 runs (4 atoms, 150 k-points): 20 s (1 k-point for the optics, 10 empty bands) and 7.4 min (23 empty bands, k·p interpolation between the k-points) on 4 vCPUs (Intel Xeon).", "Together these used 36 vCPU-minutes."]}}